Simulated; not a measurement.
{"formula": "NaMnF3", "space_group": "Pnma", "property": "magnetocrystalline anisotropy and orbital moments", "method": {"name": "r²SCAN with spin–orbit coupling, in the projected form, by second variation, without the spins' canting", "program": "dft", "known_error": "On insulators with first-row d³ or high-spin d⁵ ions in our tests, it missed the measured anisotropy by up to 0.35 meV per magnetic atom. On eight of those in the DFT code, second variation missed by up to 0.13 meV, which was half of that crystal's measured value, and gave the wrong sign for one with a tiny anisotropy. r²SCAN has no unique form for spins that can tilt. On 60 random magnets with small cells, in the DFT code but with older PAW data and coarser k-meshes, the spin–orbit part in its multicollinear form, which we trust less, differed from the projected form's by a median of 21%, and had the other sign for 6."}, "notes": ["In the calculated order, spins are opposed in all of the Mn–Mn pairs at 3.98 Å and in none at 5.51 Å. The real crystal's pattern can be another.", "Spin–orbit coupling is added to the collinear state by second variation. In r²SCAN the spin moments within atomic spheres are Mn ±4.23 μB. This calculation leaves out the U, so its moments and gap differ from the ground state's. Without spin–orbit coupling, and on a rough k-mesh, the gap is about 3.2 eV.", "The anisotropy is for 0 K, and includes the dipolar energy. We haven't tested the orbital moments against measurements.", "The remaining notes are on the crystal's structure and ground state.", "In our tests on five chlorides and bromides, the gap in r²SCAN with a U was up to 1.5 eV too narrow. We have tested no fluoride, whose gap may be several eV too narrow.", "r²SCAN+U can choose the wrong magnetic order, or give one to a crystal that really has none."], "caution": "Some of these results are doubtful; see the notes after them.", "values": {"anisotropy_constant_MJ_per_m3": 0.01, "anisotropy_energy_meV_per_magnetic_atom": 0.0041, "easy_axis": "c", "hard_axis": "a", "direction_is_clear_of_the_known_error": false, "orbital_moments_μB": {"spins along c": {"Mn": 0.002}, "spins along b": {"Mn": 0.002}}}, "structure": {"cell": {"a": 5.756, "b": 7.968, "c": 5.506}, "sites": [["Na", "4c", 0.0616, 0.25, 0.5182], ["Mn", "4a", 0, 0, 0], ["F", "4c", 0.4428, 0.25, 0.3757], ["F", "8d", 0.1951, 0.5656, 0.3098]], "relaxed_in": "r²SCAN+U (U = 1.7 eV on Mn)", "starting_structure": "a measured one from the Crystallography Open Database"}, "ground_state": {"method": "r²SCAN+U", "program": "dft", "energy_above_hull_meV_per_atom": 0, "magnetic_order": "antiferromagnetic"}, "notes_on_the_results": {"notes": ["The easiest direction comes out as c. Spins along b cost 0.0041 meV per magnetic atom more, and along a, the hardest, 0.0043. The barrier between the first two is K = 0.0105 MJ/m³. K is less than semilocal functionals usually miss by in an insulator, so which direction is easier isn't settled.", "In meV per magnetic atom, the energy along b less that along c is made of +0.0009 from spin–orbit coupling in second variation and +0.0032 from the dipolar fields between the atoms (without a sample's shape). Half the change in each element's spin–orbit energy is Na +0.0000, Mn +0.0019, F −0.0009. That splits what two elements cause together equally between them, and would add up to the first part if second order were exact.", "Orbital moments are means over a site's atoms, projected on orthogonalised (Löwdin) atomic orbitals, in second variation, and positive where parallel to the atom's spin.", "The dipolar part is summed over the spin density of the run without spin–orbit coupling. It leaves out each atom's field on itself, taking an atom to be all the points that lie nearest to it. With touching spheres as the atoms, it would be +0.0015 meV per magnetic atom, in place of +0.0032.", "In its projected form, r²SCAN sees the spin density only along the direction that is being tested, so a tilt of the spins away from that direction has no exchange field. Symmetry lets the spins cant when they lie along some of these directions. The projected form leaves out the energy of that canting, which can exceed the whole anisotropy, and reverse its sign. Second variation in the multicollinear form, which includes canting but can also give an ion a false anisotropy, above all one of spin ½, would make the whole energy along b less that along c +0.0065 meV per magnetic atom, in place of +0.0041.", "The finest k-mesh has 256 points, with a smearing of 0.05 eV. The directions are compared by their free energies at that smearing. The PAW data and the cutoff, of 627 eV, are the defaults of the DFT code."]}, "run_times": {"this_property": ["r²SCAN single point (20 atoms, 32 k-points, spin-polarised): 17 s on 4 vCPUs (Intel Xeon).", "NumPy and SciPy, dipolar sum over the spin density: 14 s on 4 vCPUs (Intel Xeon).", "r²SCAN single point with force-theorem magnetic anisotropy, continued from the converged state, 3 runs (20 atoms, 32 k-points, spin-polarised): from 50 s to 3.1 min (256-point k-mesh for the non-self-consistent bands) on 4 vCPUs (Intel Xeon), summing to 6.5 min.", "Together these used 28 vCPU-minutes."]}}